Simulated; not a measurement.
{"formula": "BaLa2MnN4", "space_group": "Cmcm", "property": "Bader charges", "method": {"name": "r²SCAN, with Bader's analysis of the density", "program": "our DFT code", "known_error": "In our tests on over 100 crystals, our DFT code's and VASP's mean charges of an element differed by 0.01 e in the median, and by about 0.3 e at most, in perchlorates, where our DFT code's match a calculation with all the electrons."}, "notes": ["Sites are numbered by element in the order of the structure's list, and are given only where an element's atoms differ by 0.05 e or more.", "A Bader charge is not an oxidation state: in a salt it's usually smaller, and in an alloy it also counts how the atoms share the space.", "Our own script averages the atoms' charges, and gives any maximum of the density on a bond between two like atoms of a non-metal or metalloid to those atoms.", "Electrons between the atoms, as in an electride, count as an atom's unless the density has a maximum there.", "The remaining notes are on the crystal's structure and ground state.", "r²SCAN can give a metal moments that are too large, or that the real one lacks, and can choose the wrong order."], "caution": "The crystal's structure or ground state is in some doubt; see the notes after the results.", "values": {"mean_charges_e": {"Ba": 1.39, "La": 1.82, "Mn": 1.39, "N": -1.6}, "charges_of_unlike_sites_e": {"N1": -1.8, "N2": -1.53, "N3": -1.54}, "mean_basin_volumes_Å3": {"Ba": 26.2, "La": 19.8, "Mn": 9.6, "N": 16.6}}, "structure": {"cell": {"a": 3.649, "b": 12.62, "c": 12.32}, "sites": [["Ba", "4c", 0, 0.1001, 0.25], ["La", "8f", 0, 0.3693, 0.0422], ["Mn", "4c", 0, 0.819, 0.25], ["N", "4a", 0, 0, 0], ["N", "4c", 0, 0.3815, 0.25], ["N", "8f", 0, 0.2601, 0.6291]], "relaxed_in": "r²SCAN", "starting_structure": "a calculated one from the Alexandria database"}, "ground_state": {"method": "r²SCAN", "program": "our DFT code", "energy_above_hull_meV_per_atom": 52, "magnetic_order": "antiferromagnetic"}, "notes_on_the_results": {"notes": ["The remaining notes are on the crystal's structure and ground state.", "Without a U, r²SCAN may turn an insulating nitride with moments into a metal: in our tests HSE06 opened a gap of over 0.3 eV in 12 of 40 such metals."]}, "run_times": {"this_property": ["Our DFT code, r²SCAN single point with Bader charges (16 atoms, 324 k-points, spin-polarised): 68 s on 16 vCPUs (AMD EPYC)."]}}